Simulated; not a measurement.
{"formula": "Tl3Ni2CoF9", "space_group": "P-3m1", "property": "effective masses", "method": {"name": "r²SCAN+U without spin–orbit coupling or phonons, as the bare bands' conductivity masses, averaged over each edge's carriers at 300 K", "program": "The DFT code and BoltzTraP2 26.3.1"}, "notes": ["A carrier's mass is the harmonic mean over directions.", "The distance to the next band is the least at one k-point, among the states within 0.1 eV of the edge.", "Spin–orbit coupling on its heavy atoms can change the masses markedly.", "The moments are held in their order, which a real crystal may have lost at 300 K. Another order, even of nearly the same energy, can halve or double a heavy mass.", "These masses can depend strongly on the U, and with the same U two codes differed by a quarter in one of our tests. Real carriers in such a crystal may hop as small polarons, which are left out.", "The remaining notes are on the crystal's structure and ground state.", "In our tests on five chlorides and bromides, the gap in r²SCAN with a U was up to 1.5 eV too narrow. We have tested no fluoride, whose gap may be several eV too narrow.", "r²SCAN+U can choose the wrong magnetic order, or give one to a crystal that really has none."], "caution": "Some of these results are doubtful; see the notes after them.", "values": {"electron_mass_mₑ": 1.3, "electron_masses_by_direction_mₑ": {"in the ab plane": 1.2, "along c": 1.7}, "electron_density_of_states_mass_mₑ": 2.4, "effective_density_of_conduction_states_at_300_K_per_cm3": 9.4e+19, "distance_to_the_next_conduction_band_of_its_spin_eV": 0.08, "hole_mass_mₑ": 5.5, "hole_masses_by_direction_mₑ": {"in the ab plane": 4.1, "along c": 16}, "hole_density_of_states_mass_mₑ": 8.9, "effective_density_of_valence_states_at_300_K_per_cm3": 6.6e+20, "distance_to_the_next_valence_band_of_its_spin_eV": 0.0}, "structure": {"cell": {"a": 5.805, "c": 7.102}, "sites": [["Tl", "1a", 0, 0, 0], ["Tl", "2d", "1/3", "2/3", 0.3325], ["Ni", "2d", "1/3", "2/3", 0.8344], ["Co", "1b", 0, 0, 0.5], ["F", "3e", 0.5, 0, 0], ["F", "6i", 0.1684, 0.8316, 0.6678]], "relaxed_in": "r²SCAN+U (U = 2.4 eV on Ni and 2.3 eV on Co)", "starting_structure": "a calculated one from the Alexandria database"}, "ground_state": {"method": "r²SCAN+U", "program": "dft", "energy_above_hull_meV_per_atom": 0, "magnetic_order": "antiferromagnetic"}, "notes_on_the_results": {"notes": ["The magnetic cell is twice as large as the crystal's primitive cell. That folds the bands, so the next band can be the same one, brought from another wavevector."], "on_the_method": {"known_error": "We have no test on magnets or on bands as narrow as its holes', whose masses depend strongly on the functional and the U, and whose real carriers often hop as small polarons."}}, "run_times": {"this_property": ["r²SCAN+U single point with band energies, 7 runs (30 atoms, 144 k-points, spin-polarised): from 12 s (bands at 19 k-points) to 2.6 min (bands at 160 k-points) on 16 vCPUs, summing to 10 min.", "BoltzTraP2, band interpolation and Boltzmann transport (30 atoms, 24 bands, 346 irreducible k-points): 5 s on 4 vCPUs (AMD EPYC).", "Together these used 2.7 vCPU-hours."]}}